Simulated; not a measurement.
{"formula": "Ba2LuAg5S6", "space_group": "C2/m", "property": "spin–orbit splittings at the band edges", "method": {"name": "r²SCAN with spin–orbit coupling", "program": "dft", "known_error": "In our tests on 11 semiconductors with no atom heavier than tellurium, r²SCAN's split-off energies were typically 5% under the measured ones (in Carrier and Wei, arXiv:cond-mat/0403409), while its gaps are usually too narrow, and its spin splittings have had only one test against measurement (Sakano et al., arXiv:1205.3005)."}, "notes": ["The bands, and so the gap, were made self-consistent with spin–orbit coupling, with no atom moved.", "The crystal has an inversion, which with time reversal keeps every level twofold, so no band's spins are split.", "Coordinates of k are in the reciprocal axes of the conventional cell.", "The remaining notes are on the crystal's structure and ground state.", "r²SCAN puts Cu's and Ag's filled d levels too high, so such a compound's gap is typically 0.6 to 1.1 eV too narrow, and can close."], "values": {"r²SCAN_gap_without_the_coupling_eV": 1.69, "r²SCAN_gap_with_the_coupling_eV": 1.68, "valence_top_at": "Γ", "conduction_bottom_at": "zone-boundary point k = (1, 0, −0.5)", "valence_spin_splitting_meV": 0, "valence_spin_splitting_coefficient_α_eV_Å": 0, "conduction_spin_splitting_meV": 0, "conduction_spin_splitting_coefficient_α_eV_Å": 0}, "structure": {"cell": {"a": 13.903, "b": 4.15, "c": 11.226, "beta": 95.41}, "sites": [["Ag", "2a", 0, 0, 0], ["Ag", "4i", 0.0184, 0, 0.2506], ["Ag", "4i", 0.3561, 0, 0.0454], ["Ba", "4i", 0.2551, 0, 0.7015], ["Lu", "2d", 0, 0.5, 0.5], ["S", "4i", 0.1224, 0, 0.454], ["S", "4i", 0.1591, 0, 0.1008], ["S", "4i", 0.4123, 0, 0.2721]], "relaxed_in": "r²SCAN", "starting_structure": "a guess, made by putting other elements into another crystal's structure, and relaxing or resizing it with learned potentials"}, "ground_state": {"method": "r²SCAN", "program": "dft", "energy_above_hull_meV_per_atom": 0, "magnetic_order": "none"}, "notes_on_the_results": {"notes": ["Without the coupling, neither edge is a threefold level that lies clear of the other bands, so no split-off energy is given."]}, "run_times": {"this_property": ["r²SCAN+SOC single point with band energies (14 atoms, 36 k-points, with a search for the band edges over many further k-points): 16 s on 16 vCPUs (Intel Xeon)."]}}